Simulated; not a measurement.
{"formula": "CdSb", "space_group": "Pbca", "property": "the band gap in LAK, TASK, mTASK or HLE17, semilocal stand-ins for a hybrid", "method": {"name": "a meta-GGA made for gaps, starting from the crystal as relaxed in r²SCAN+rVV10", "program": "VASP 6.6.1", "settings": {"functional": "TASK"}, "run_in": "TASK", "in_general": "Each meta-GGA is self-consistent on the ground state's structure and magnetic order, without spin–orbit coupling. In our tests against measured gaps, mean errors for s–p semiconductors and wide-gap insulators were: TASK +0.1 and −0.5 eV, mTASK +0.4 and +0.5, LAK −0.2 and −2.4, HLE17 −0.3 and −1.7, and r²SCAN −0.6 and −2.5. All were low for oxides with empty d shells, and TASK averaged −0.7 in oxides and fluorides. VASP gives the levels, and our own scripts find the band edges. Any check in GPAW calls Libxc through a wrapper of our own for LAK and HLE17, and makes some of its PAW files afresh."}, "values": {"band_gap_in_TASK_in_eV": 0.67, "excess_of_the_least_direct_gap_over_the_band_gap_in_TASK_in_eV": 0.18}, "structure": {"cell": {"a": 6.495, "b": 8.283, "c": 8.573}, "sites": [["Cd", "8c", 0.0457, 0.1207, 0.1334], ["Sb", "8c", 0.1398, 0.574, 0.8966]], "relaxed_in": "r²SCAN+rVV10", "starting_structure": "a measured one from the Crystallography Open Database"}, "notes_on_the_results": {"notes": ["Band gap in TASK, by VASP, on the structure that r²SCAN+rVV10 gave: 0.67 eV, indirect, from a point near k = (0.43, 0, 0) to a point near k = (0, 0, 0.33). The least direct gap is 0.85 eV, at a point near k = (0.47, 0, 0). Here k is in the reciprocal axes of the conventional cell.", "Band gap in r²SCAN+rVV10 itself, by our DFT code in the ground state: 0.33 eV, indirect, from a point near k = (0.43, 0, 0) to a point near k = (0.28, 0.23, 0.13)."]}, "run_times": {"this_calculation": ["VASP, TASK ground state and band-edge search (16 atoms, 54 k-points): 12 min on 16 vCPUs (AMD EPYC)."]}}